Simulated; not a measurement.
{"formula": "RuMo2Se4", "space_group": "P-1", "property": "self-trapping of a carrier as a small polaron", "of": {"carrier": "hole"}, "method": {"name": "r²SCAN supercell at one k-point, searched from several distortions in PBEsol, with the carrier's self-interaction avoided by taking its energy from an orbital of the distorted, neutral cell and its forces from a run with a twentieth of it", "program": "VASP 6.6.1, with our DFT code for the permittivities", "known_error": "In 34 cases in oxides and halides, of which only three were free holes, it agreed with measurement on whether a carrier traps itself."}, "notes": ["Only a few of the crystal's bonds and sites were distorted, so a trap elsewhere isn't ruled out."], "values": {"trapping_energy_eV": 0.0}, "structure": {"cell": {"a": 6.705, "b": 6.709, "c": 6.814, "alpha": 92.14, "beta": 94.38, "gamma": 94.02}, "sites": [["Ru", "2i", 0.0504, 0.4108, 0.238], ["Mo", "2i", 0.0845, 0.7625, 0.448], ["Mo", "2i", 0.2633, 0.4589, 0.5906], ["Se", "2i", 0.1222, 0.285, 0.8825], ["Se", "2i", 0.2304, 0.1311, 0.3809], ["Se", "2i", 0.2769, 0.7873, 0.7835], ["Se", "2i", 0.3705, 0.6265, 0.2716]], "relaxed_in": "r²SCAN", "starting_structure": "a calculated one from the Materials Project"}, "ground_state": {"method": "r²SCAN", "program": "our DFT code", "energy_above_hull_meV_per_atom": 0, "magnetic_order": "none"}, "notes_on_the_results": {"notes": ["The supercell has 56 atoms, and its images lie 10.9 Å apart. In that cell, at one mean-value k-point, away from Γ, VASP relaxed seven starting distortions with PBEsol, in which none bound the hole, and then the likeliest of them with r²SCAN. In r²SCAN, at that k-point, the undistorted cell's highest filled orbital is 69% on Mo, 18% on Se and 13% on Ru, counting only what lies within spheres about the atoms.", "No self-trapped hole was found. From the likeliest starting structure it spread too far to count as localised in both functionals, even when the forces that it exerts on the atoms were artificially increased. So the trapping energy is given as 0. A large polaron, wider than the cell, isn't ruled out.", "A starting distortion around a single atom was calculated for Mo and Ru, and for no other element. A lower state may have been missed, since the starting structures covered none of the four sites of Se.", "The remaining notes are on the crystal's structure and ground state.", "At its size, the gap in r²SCAN is typically 20 to 40% too narrow, by our tests, and can be under half the real one."]}, "run_times": {"this_property": ["Our DFT code, r²SCAN single point (14 atoms, 36 k-points): 13 s on 4 vCPUs (AMD EPYC).", "Our DFT code, r²SCAN DFPT Γ-point phonons, permittivity and Born charges with their ground state (14 atoms, 128 k-points, further k-points of its own for the field's response): 6.6 min on 16 vCPUs (AMD EPYC)."]}}